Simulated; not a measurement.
{"series": "the reactions of one S vacancy (at S7, a vacancy of S) in a stack of amorphous HfO₂ on monolayer WS₂, by the reagent", "what_changes": "the reagent", "about": "These values are gathered from the members' own records, and the series may have further members that aren't given here. A pair of members is compared in the methods that have both. The methods disagree on it if two put it in opposite orders, each by more than any stated margin, and it's otherwise too close to tell if one is within that margin. Signs are counted likewise. A percentage is null where the mean size is within the margin. Agreement between methods doesn't show that they're right.", "quantities": [{"quantity": "the barrier from the start, in eV", "methods_and_checks": [{"for": ["H that leaves"], "about": "Plane-wave PAW DFT, with waves that fade out about a cutoff of 510 eV and end at 561, the one k-point (¼, ¼, ¼) and 0.01 eV of Gaussian smearing. A learned potential proposed each route, and r²SCAN and HSE06 each relaxed its ends and its elastic band, unless a member's note says otherwise. The other hybrids are single points on HSE06's path, and the other functionals on r²SCAN's. Each member has its own lowest route, so the partner atoms can differ, as well as what the series changes. A route has a start and an end. Each is this route's own local minimum, with the reactants or the products side by side, and their lowest form can lie well under it. In this stack r²SCAN has rVV10 and HSE06 has D3(BJ), and the others have no dispersion. Against 10 measured activation energies of H₂'s reaction with dangling bonds and of the H's loss, with zero-point terms, HSE06 was 0.35 eV off on average (16% of their size). That missed our marks, but beat predicting no change between like cases. The others' mean misses were: HISS 0.36 eV (17%), r²SCAN 0.39 eV (18%). At the Si and Ge of a channel, its barriers counted from H₂ in the gas were on average 0.33 eV too low (21%), and its energies to free an H atom 0.48 eV too high (18%). Some of the measured barriers count from H₂ dissolved in the oxide, which could move that first error by 0.1 eV (6%) either way. Those are all in Si, SiGe, SiC or SiO₂, and no other material's, passivant's or step's energy was checked."}, {"for": ["H₂"], "about": "Plane-wave PAW DFT, with waves that fade out about a cutoff of 510 eV and end at 561, the one k-point (¼, ¼, ¼) and 0.01 eV of Gaussian smearing. A learned potential proposed each route, and r²SCAN and HSE06 each relaxed its ends and its elastic band, unless a member's note says otherwise. The other hybrids are single points on HSE06's path, and the other functionals on r²SCAN's. Each member has its own lowest route, so the partner atoms can differ, as well as what the series changes. A route has a start and an end. Each is this route's own local minimum, with the reactants or the products side by side, and their lowest form can lie well under it. A site alone was relaxed once from the clean stack's structure, with no search for lower forms. In this stack r²SCAN has rVV10 and HSE06 has D3(BJ), and the others have no dispersion. Against 10 measured activation energies of H₂'s reaction with dangling bonds and of the H's loss, with zero-point terms, HSE06 was 0.35 eV off on average (16% of their size). That missed our marks, but beat predicting no change between like cases. The others' mean misses were: HISS 0.36 eV (17%), r²SCAN 0.39 eV (18%). At the Si and Ge of a channel, its barriers counted from H₂ in the gas were on average 0.33 eV too low (21%), and its energies to free an H atom 0.48 eV too high (18%). Some of the measured barriers count from H₂ dissolved in the oxide, which could move that first error by 0.1 eV (6%) either way. Those are all in Si, SiGe, SiC or SiO₂, and no other material's, passivant's or step's energy was checked."}], "members": [{"member": "H that leaves", "note": "The step is H in the S vacancy → the vacancy + H on a nearby anion, in a cell of charge +1.", "HSE06": 1.72, "HISS": 1.79, "r²SCAN": 1.71}, {"member": "H₂", "note": "The step is the S vacancy + H₂ → 2 H on its cations.", "HSE06": 0.57, "HISS": 0.58, "r²SCAN": 0.62, "RPBE": 0.59}], "agreement": {"margin": 0.05, "all methods": {"on_each_member's_sign": {"agree": 2, "disagree": 0}, "on_each_pair's_order": {"agree": 1, "disagree": 0}}, "HISS against HSE06": {"on_each_member's_sign": {"agree": 2, "disagree": 0}, "on_each_pair's_order": {"agree": 1, "disagree": 0}, "mean_difference": 0.04, "mean_absolute_difference_as_percent_of_the_mean_size": 3.5, "mean_absolute_difference_in_changes_between_members_as_percent_of_their_mean_size": 5.2}, "r²SCAN against HSE06": {"on_each_member's_sign": {"agree": 2, "disagree": 0}, "on_each_pair's_order": {"agree": 1, "disagree": 0}, "mean_difference": 0.02, "mean_absolute_difference_as_percent_of_the_mean_size": 2.6, "mean_absolute_difference_in_changes_between_members_as_percent_of_their_mean_size": 5.2}}}, {"quantity": "the reverse barrier, in eV", "methods_and_checks": [{"for": ["H that leaves"], "about": "Plane-wave PAW DFT, with waves that fade out about a cutoff of 510 eV and end at 561, the one k-point (¼, ¼, ¼) and 0.01 eV of Gaussian smearing. A learned potential proposed each route, and r²SCAN and HSE06 each relaxed its ends and its elastic band, unless a member's note says otherwise. The other hybrids are single points on HSE06's path, and the other functionals on r²SCAN's. Each member has its own lowest route, so the partner atoms can differ, as well as what the series changes. A route has a start and an end. Each is this route's own local minimum, with the reactants or the products side by side, and their lowest form can lie well under it. In this stack r²SCAN has rVV10 and HSE06 has D3(BJ), and the others have no dispersion. Against 10 measured activation energies of H₂'s reaction with dangling bonds and of the H's loss, with zero-point terms, HSE06 was 0.35 eV off on average (16% of their size). That missed our marks, but beat predicting no change between like cases. The others' mean misses were: HISS 0.36 eV (17%), r²SCAN 0.39 eV (18%). At the Si and Ge of a channel, its barriers counted from H₂ in the gas were on average 0.33 eV too low (21%), and its energies to free an H atom 0.48 eV too high (18%). Some of the measured barriers count from H₂ dissolved in the oxide, which could move that first error by 0.1 eV (6%) either way. Those are all in Si, SiGe, SiC or SiO₂, and no other material's, passivant's or step's energy was checked."}, {"for": ["H₂"], "about": "Plane-wave PAW DFT, with waves that fade out about a cutoff of 510 eV and end at 561, the one k-point (¼, ¼, ¼) and 0.01 eV of Gaussian smearing. A learned potential proposed each route, and r²SCAN and HSE06 each relaxed its ends and its elastic band, unless a member's note says otherwise. The other hybrids are single points on HSE06's path, and the other functionals on r²SCAN's. Each member has its own lowest route, so the partner atoms can differ, as well as what the series changes. A route has a start and an end. Each is this route's own local minimum, with the reactants or the products side by side, and their lowest form can lie well under it. A site alone was relaxed once from the clean stack's structure, with no search for lower forms. In this stack r²SCAN has rVV10 and HSE06 has D3(BJ), and the others have no dispersion. Against 10 measured activation energies of H₂'s reaction with dangling bonds and of the H's loss, with zero-point terms, HSE06 was 0.35 eV off on average (16% of their size). That missed our marks, but beat predicting no change between like cases. The others' mean misses were: HISS 0.36 eV (17%), r²SCAN 0.39 eV (18%). At the Si and Ge of a channel, its barriers counted from H₂ in the gas were on average 0.33 eV too low (21%), and its energies to free an H atom 0.48 eV too high (18%). Some of the measured barriers count from H₂ dissolved in the oxide, which could move that first error by 0.1 eV (6%) either way. Those are all in Si, SiGe, SiC or SiO₂, and no other material's, passivant's or step's energy was checked."}], "members": [{"member": "H that leaves", "note": "The step is H in the S vacancy → the vacancy + H on a nearby anion, in a cell of charge +1.", "HSE06": 2.93, "HISS": 3.18, "r²SCAN": 2.72}, {"member": "H₂", "note": "The step is the S vacancy + H₂ → 2 H on its cations.", "HSE06": 1.26, "HISS": 1.28, "r²SCAN": 1.12, "RPBE": 1.05}], "agreement": {"margin": 0.05, "all methods": {"on_each_member's_sign": {"agree": 2, "disagree": 0}, "on_each_pair's_order": {"agree": 1, "disagree": 0}}, "HISS against HSE06": {"on_each_member's_sign": {"agree": 2, "disagree": 0}, "on_each_pair's_order": {"agree": 1, "disagree": 0}, "mean_difference": 0.135, "mean_absolute_difference_as_percent_of_the_mean_size": 6.4, "mean_absolute_difference_in_changes_between_members_as_percent_of_their_mean_size": 13.8}, "r²SCAN against HSE06": {"on_each_member's_sign": {"agree": 2, "disagree": 0}, "on_each_pair's_order": {"agree": 1, "disagree": 0}, "mean_difference": -0.175, "mean_absolute_difference_as_percent_of_the_mean_size": 8.4, "mean_absolute_difference_in_changes_between_members_as_percent_of_their_mean_size": 4.2}}}, {"quantity": "the reaction energy, in eV", "methods_and_checks": [{"for": ["H that leaves"], "about": "Plane-wave PAW DFT, with waves that fade out about a cutoff of 510 eV and end at 561, the one k-point (¼, ¼, ¼) and 0.01 eV of Gaussian smearing. A learned potential proposed each route, and r²SCAN and HSE06 each relaxed its ends and its elastic band, unless a member's note says otherwise. The other hybrids are single points on HSE06's path, and the other functionals on r²SCAN's. Each member has its own lowest route, so the partner atoms can differ, as well as what the series changes. A route has a start and an end. Each is this route's own local minimum, with the reactants or the products side by side, and their lowest form can lie well under it. In this stack r²SCAN has rVV10 and HSE06 has D3(BJ), and the others have no dispersion. Against 10 measured activation energies of H₂'s reaction with dangling bonds and of the H's loss, with zero-point terms, HSE06 was 0.35 eV off on average (16% of their size). That missed our marks, but beat predicting no change between like cases. The others' mean misses were: HISS 0.36 eV (17%), r²SCAN 0.39 eV (18%). At the Si and Ge of a channel, its barriers counted from H₂ in the gas were on average 0.33 eV too low (21%), and its energies to free an H atom 0.48 eV too high (18%). Some of the measured barriers count from H₂ dissolved in the oxide, which could move that first error by 0.1 eV (6%) either way. Those are all in Si, SiGe, SiC or SiO₂, and no other material's, passivant's or step's energy was checked."}, {"for": ["H₂"], "about": "Plane-wave PAW DFT, with waves that fade out about a cutoff of 510 eV and end at 561, the one k-point (¼, ¼, ¼) and 0.01 eV of Gaussian smearing. A learned potential proposed each route, and r²SCAN and HSE06 each relaxed its ends and its elastic band, unless a member's note says otherwise. The other hybrids are single points on HSE06's path, and the other functionals on r²SCAN's. Each member has its own lowest route, so the partner atoms can differ, as well as what the series changes. A route has a start and an end. Each is this route's own local minimum, with the reactants or the products side by side, and their lowest form can lie well under it. A site alone was relaxed once from the clean stack's structure, with no search for lower forms. In this stack r²SCAN has rVV10 and HSE06 has D3(BJ), and the others have no dispersion. Against 10 measured activation energies of H₂'s reaction with dangling bonds and of the H's loss, with zero-point terms, HSE06 was 0.35 eV off on average (16% of their size). That missed our marks, but beat predicting no change between like cases. The others' mean misses were: HISS 0.36 eV (17%), r²SCAN 0.39 eV (18%). At the Si and Ge of a channel, its barriers counted from H₂ in the gas were on average 0.33 eV too low (21%), and its energies to free an H atom 0.48 eV too high (18%). Some of the measured barriers count from H₂ dissolved in the oxide, which could move that first error by 0.1 eV (6%) either way. Those are all in Si, SiGe, SiC or SiO₂, and no other material's, passivant's or step's energy was checked."}], "members": [{"member": "H that leaves", "note": "The step is H in the S vacancy → the vacancy + H on a nearby anion, in a cell of charge +1.", "HSE06": -1.2, "HISS": -1.39, "r²SCAN": -1.01}, {"member": "H₂", "note": "The step is the S vacancy + H₂ → 2 H on its cations.", "HSE06": -0.69, "HISS": -0.71, "r²SCAN": -0.5, "RPBE": -0.46}], "agreement": {"margin": 0.05, "all methods": {"on_each_member's_sign": {"agree": 2, "disagree": 0}, "on_each_pair's_order": {"agree": 1, "disagree": 0}}, "HISS against HSE06": {"on_each_member's_sign": {"agree": 2, "disagree": 0}, "on_each_pair's_order": {"agree": 1, "disagree": 0}, "mean_difference": -0.105, "mean_absolute_difference_as_percent_of_the_mean_size": 11.1, "mean_absolute_difference_in_changes_between_members_as_percent_of_their_mean_size": 33.3}, "r²SCAN against HSE06": {"on_each_member's_sign": {"agree": 2, "disagree": 0}, "on_each_pair's_order": {"agree": 1, "disagree": 0}, "mean_difference": 0.19, "mean_absolute_difference_as_percent_of_the_mean_size": 20.1, "mean_absolute_difference_in_changes_between_members_as_percent_of_their_mean_size": 0.0}}}]}